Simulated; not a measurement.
{"formula": "Mg2In4Bi3", "space_group": "P-1", "property": "Bader charges", "method": {"name": "r²SCAN+rVV10, with Bader's analysis of the density", "program": "our DFT code", "known_error": "In our tests on over 100 crystals, our DFT code's and VASP's mean charges of an element differed by 0.01 e in the median, and by about 0.3 e at most, in perchlorates, where our DFT code's match a calculation with all the electrons."}, "notes": ["Sites are numbered by element in the order of the structure's list, and are given only where an element's atoms differ by 0.05 e or more.", "A Bader charge is not an oxidation state: in a salt it's usually smaller, and in an alloy it also counts how the atoms share the space.", "Our own script averages the atoms' charges, and gives any maximum of the density on a bond between two like atoms of a non-metal or metalloid to those atoms.", "Electrons between the atoms, as in an electride, count as an atom's unless the density has a maximum there.", "The values leave out spin–orbit coupling."], "caution": "The crystal's structure or ground state is in some doubt; see the notes after the results.", "structure": {"cell": {"a": 4.813, "b": 6.623, "c": 8.36, "alpha": 76.38, "beta": 91.05, "gamma": 75.57}, "sites": [["Mg", "2i", 0.2163, 0.8341, 0.707], ["In", "2i", 0.1724, 0.4618, 0.3448], ["In", "2i", 0.3421, 0.3599, 0.9324], ["Bi", "1a", 0, 0, 0], ["Bi", "2i", 0.3912, 0.8615, 0.3572]], "relaxed_in": "r²SCAN+rVV10", "starting_structure": "a calculated one from the Alexandria database"}, "values": {"mean_charges_e": {"Mg": 1.46, "In": -0.1, "Bi": -0.84}, "charges_of_unlike_sites_e": {"Bi1": -0.61, "Bi2": -0.96}, "mean_basin_volumes_Å3": {"Mg": 8.3, "In": 29.6, "Bi": 38.4}}, "ground_state": {"method": "r²SCAN+rVV10", "program": "our DFT code", "energy_above_hull_meV_per_atom": 102, "magnetic_order": "none"}, "notes_on_the_results": {"notes": ["The remaining notes are on the crystal's structure and ground state.", "The crystal's relaxation moved far from the starting structure."]}, "run_times": {"this_property": ["Our DFT code, r²SCAN+rVV10 single point with Bader charges (9 atoms, 378 k-points): 26 s on 16 vCPUs (Intel Xeon)."]}}